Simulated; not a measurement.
{"formula": "Ti3Mn2Al", "space_group": "P4/mmm", "property": "plasma frequency and Fermi velocity", "method": {"name": "r²SCAN", "program": "The DFT code and BoltzTraP2 26.3.1", "known_error": "In our tests on 28 metals, its plasma frequencies missed the measured ones by 13% in the median and were mostly too high, most of all in the magnets Fe and FeSn, at 1.7 and 2.6 times the measured."}, "notes": ["BoltzTraP2 interpolated the bands from 216 irreducible k-points. The sums over the Fermi surface are at 300 K, without spin–orbit coupling. The plasma frequency is Drude's, unscreened. All electrons are taken to have one mean free path λ, which isn't calculated. Correlations that make electrons heavier are left out."], "values": {"plasma_frequency_eV": 3.15, "rms_fermi_velocity_1e5_m_per_s": 3.71, "resistivity_times_mean_free_path_1e-16_ohm_m2": 20.0, "lowest_plasma_frequency_eV": 1.88, "highest_plasma_frequency_eV": 3.62, "resistivity_times_mean_free_path_along_best_axis_1e-16_ohm_m2": 15.2, "resistivity_times_mean_free_path_along_worst_axis_1e-16_ohm_m2": 54.5}, "structure": {"cell": {"a": 3.039, "c": 9.152}, "sites": [["Ti", "1a", 0, 0, 0], ["Ti", "2g", 0, 0, 0.308], ["Mn", "2h", 0.5, 0.5, 0.1681], ["Al", "1d", 0.5, 0.5, 0.5]], "relaxed_in": "r²SCAN", "starting_structure": "a calculated one from the Open Quantum Materials Database"}, "ground_state": {"method": "r²SCAN", "program": "dft", "energy_above_hull_meV_per_atom": 38, "magnetic_order": "none"}, "notes_on_the_results": {"notes": ["The plasma frequency is 3.62 eV in the ab plane and 1.88 along c, with a root mean square of 3.15. On their own k-mesh, these sums have 0.39 states per eV and atom at the Fermi level.", "The resistivity times λ is 15.2 × 10⁻¹⁶ Ω m² in the ab plane and 54.5 along c, with a harmonic mean of 20.0."]}, "run_times": {"this_property": ["r²SCAN single point with band energies, 2 runs (6 atoms, 486 k-points): 9 s (bands at 98 k-points) and 13 s (bands at 216 k-points) on 4 vCPUs (AMD EPYC).", "BoltzTraP2, band interpolation and Boltzmann transport, 2 runs (6 atoms, 8 bands): 3 s (98 irreducible k-points) and 4 s (216 irreducible k-points) on 4 vCPUs (Intel Xeon).", "r²SCAN single point with band energies (6 atoms, 486 k-points, bands at 320 k-points): 18 s on 4 vCPUs (AMD EPYC).", "Together these used 3.1 vCPU-minutes."]}}